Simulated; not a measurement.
{"series": "Exchange of hydroxide, oxide or water for C₆H₅NO₂, to give M(IV) with 1 × picolinate, at a net charge of −2", "what_changes": "the element M", "about": "These values are gathered from the members' own records, and the series may have further members that aren't given here. A pair of members is compared in the methods that have both. The methods disagree on it if two put it in opposite orders, each by more than any stated margin, and it's otherwise too close to tell if one is within that margin. Signs are counted likewise. A percentage is null where the mean size is within the margin. Agreement between methods doesn't show that they're right.", "quantities": [{"quantity": "log₁₀ K of exchange, with 12 outer waters", "methods_and_checks": ["Single points in def2-TZVPD and SMD water, with any CCSD(T) in a local approximation (DLPNO) and near its basis limit, on B3LYP-D4's structures and vibrations of the lowest forms that a learned potential proposed, at 25 °C. Any CCSD(T) has ωB97M-V's outer waters. All methods share their arrangements, which scatter by about 6 kJ/mol a solute, so small differences between members may be chance. We found too few measured constants of this sort to check it. As a rough guide, this is the check of our binding constants. Against 553 binding constants that were measured, or follow from measured constants, ωB97M-V's values with 12 outer waters were 2.5 powers of ten off on average (50% of their mean size), with a mean error of +1.8.", {"for": ["Ti"], "about": "The local approximation can err more for a metal's oxo ions than for other species. On seven such reactions it was within 0.04 eV of canonical CCSD(T) for four, and off by 1.0, 2.2 and 2.3 powers of ten for the rest, the last being for HMnO₄'s pKa with no outer waters, which it puts at −2.0 against the canonical −4.3 (about 50% off)."}], "members": [{"member": "Si", "note": "[SiO₂(OH)₂]²⁻ + C₆H₅NO₂ ⇌ [SiO₂(C₆H₄NO₂)(OH)]²⁻ + H₂O.", "ωB97M-V": -8.9, "PBE0-D3(BJ)": -10.0, "r²SCAN-D4": -10.9, "CCSD(T)": -8.2}, {"member": "Ti", "note": "[TiO(OH)₄]²⁻ + C₆H₅NO₂ ⇌ [TiO(C₆H₄NO₂)(OH)₃]²⁻ + H₂O.", "ωB97M-V": 6.4, "PBE0-D3(BJ)": 6.0, "r²SCAN-D4": 5.0, "CCSD(T)": 7.3}, {"member": "Ge", "note": "[Ge(OH)₆]²⁻ + C₆H₅NO₂ ⇌ [Ge(C₆H₄NO₂)(OH)₅]²⁻ + H₂O.", "ωB97M-V": 1.9, "PBE0-D3(BJ)": 0.6, "r²SCAN-D4": -0.6, "CCSD(T)": 3.5}, {"member": "Hf", "note": "[Hf(OH)₆]²⁻ + C₆H₅NO₂ ⇌ [Hf(C₆H₄NO₂)(OH)₅]²⁻ + H₂O. Its record lists a doubt.", "ωB97M-V": 5.6, "PBE0-D3(BJ)": 4.7, "r²SCAN-D4": 4.5, "CCSD(T)": 6.0}], "agreement": {"margin": 0.5, "all methods": {"on_each_member's_sign": {"agree": 3, "disagree": 1}, "on_each_pair's_order": {"agree": 5, "disagree": 0, "too_close_to_tell": 1}}, "PBE0-D3(BJ) against ωB97M-V": {"on_each_member's_sign": {"agree": 4, "disagree": 0}, "on_each_pair's_order": {"agree": 6, "disagree": 0}, "mean_difference": -0.925, "mean_absolute_difference_as_percent_of_the_mean_size": 16.2, "mean_absolute_difference_in_changes_between_members_as_percent_of_their_mean_size": 5.8}, "r²SCAN-D4 against ωB97M-V": {"on_each_member's_sign": {"agree": 3, "disagree": 1}, "on_each_pair's_order": {"agree": 5, "disagree": 0, "too_close_to_tell": 1}, "mean_difference": -1.75, "mean_absolute_difference_as_percent_of_the_mean_size": 30.7, "mean_absolute_difference_in_changes_between_members_as_percent_of_their_mean_size": 9.7}, "CCSD(T) against ωB97M-V": {"on_each_member's_sign": {"agree": 4, "disagree": 0}, "on_each_pair's_order": {"agree": 6, "disagree": 0}, "mean_difference": 0.9, "mean_absolute_difference_as_percent_of_the_mean_size": 15.8, "mean_absolute_difference_in_changes_between_members_as_percent_of_their_mean_size": 7.7}}}, {"quantity": "log₁₀ K of exchange, with no outer waters", "methods_and_checks": ["Single points in def2-TZVPD and SMD water, with any CCSD(T) in a local approximation (DLPNO) and near its basis limit, on B3LYP-D4's structures and vibrations of the lowest forms that a learned potential proposed, at 25 °C. Each species' form was chosen by ωB97M-V, allowing for outer waters, and so needn't be its lowest without them, or in another method. We found too few measured constants of this sort to check it. As a rough guide, this is the check of our binding constants. Against 553 binding constants that were measured, or follow from measured constants, ωB97M-V's values with no outer waters were 9.3 powers of ten off on average (185% of their mean size), with a mean error of +9.3.", {"for": ["Ti"], "about": "The local approximation can err more for a metal's oxo ions than for other species. On seven such reactions it was within 0.04 eV of canonical CCSD(T) for four, and off by 1.0, 2.2 and 2.3 powers of ten for the rest, the last being for HMnO₄'s pKa with no outer waters, which it puts at −2.0 against the canonical −4.3 (about 50% off)."}], "members": [{"member": "Si", "note": "[SiO₂(OH)₂]²⁻ + C₆H₅NO₂ ⇌ [SiO₂(C₆H₄NO₂)(OH)]²⁻ + H₂O.", "ωB97M-V": -4.1, "PBE0-D3(BJ)": -3.9, "r²SCAN-D4": -3.7, "LC-ωPBE-D3(BJ)": -4.1, "CCSD(T)": -3.4}, {"member": "Ti", "note": "[TiO(OH)₄]²⁻ + C₆H₅NO₂ ⇌ [TiO(C₆H₄NO₂)(OH)₃]²⁻ + H₂O.", "ωB97M-V": 8.9, "PBE0-D3(BJ)": 8.0, "r²SCAN-D4": 8.1, "LC-ωPBE-D3(BJ)": 8.7, "CCSD(T)": 9.8}, {"member": "Ge", "note": "[Ge(OH)₆]²⁻ + C₆H₅NO₂ ⇌ [Ge(C₆H₄NO₂)(OH)₅]²⁻ + H₂O.", "ωB97M-V": 6.4, "PBE0-D3(BJ)": 6.0, "r²SCAN-D4": 5.6, "LC-ωPBE-D3(BJ)": 5.6, "CCSD(T)": 8.0}, {"member": "Hf", "note": "[Hf(OH)₆]²⁻ + C₆H₅NO₂ ⇌ [Hf(C₆H₄NO₂)(OH)₅]²⁻ + H₂O. Its record lists a doubt.", "ωB97M-V": 6.4, "PBE0-D3(BJ)": 5.6, "r²SCAN-D4": 6.0, "LC-ωPBE-D3(BJ)": 5.5, "CCSD(T)": 6.8}], "agreement": {"margin": 0.5, "all methods": {"on_each_member's_sign": {"agree": 4, "disagree": 0}, "on_each_pair's_order": {"agree": 5, "disagree": 0, "too_close_to_tell": 1}}, "PBE0-D3(BJ) against ωB97M-V": {"on_each_member's_sign": {"agree": 4, "disagree": 0}, "on_each_pair's_order": {"agree": 5, "disagree": 0, "too_close_to_tell": 1}, "mean_difference": -0.475, "mean_absolute_difference_as_percent_of_the_mean_size": 8.9, "mean_absolute_difference_in_changes_between_members_as_percent_of_their_mean_size": 9.5}, "r²SCAN-D4 against ωB97M-V": {"on_each_member's_sign": {"agree": 4, "disagree": 0}, "on_each_pair's_order": {"agree": 5, "disagree": 0, "too_close_to_tell": 1}, "mean_difference": -0.4, "mean_absolute_difference_as_percent_of_the_mean_size": 9.3, "mean_absolute_difference_in_changes_between_members_as_percent_of_their_mean_size": 10.3}, "LC-ωPBE-D3(BJ) against ωB97M-V": {"on_each_member's_sign": {"agree": 4, "disagree": 0}, "on_each_pair's_order": {"agree": 5, "disagree": 0, "too_close_to_tell": 1}, "mean_difference": -0.475, "mean_absolute_difference_as_percent_of_the_mean_size": 7.4, "mean_absolute_difference_in_changes_between_members_as_percent_of_their_mean_size": 8.5}, "CCSD(T) against ωB97M-V": {"on_each_member's_sign": {"agree": 4, "disagree": 0}, "on_each_pair's_order": {"agree": 5, "disagree": 0, "too_close_to_tell": 1}, "mean_difference": 0.9, "mean_absolute_difference_as_percent_of_the_mean_size": 14.0, "mean_absolute_difference_in_changes_between_members_as_percent_of_their_mean_size": 9.7}}}, {"quantity": "the product's shortest bond from the centre to that ligand, in Å", "methods_and_checks": ["B3LYP-D4 in C-PCM water, with no outer waters. Each species' form was chosen by ωB97M-V, allowing for outer waters, and so needn't be its lowest without them, or in another method."], "members": [{"member": "Si", "note": "In [SiO₂(C₆H₄NO₂)(OH)]²⁻.", "B3LYP-D4": 1.947}, {"member": "Ti", "note": "In [TiO(C₆H₄NO₂)(OH)₃]²⁻.", "B3LYP-D4": 2.364}, {"member": "Ge", "note": "In [Ge(C₆H₄NO₂)(OH)₅]²⁻.", "B3LYP-D4": 2.295}, {"member": "Hf", "note": "In [Hf(C₆H₄NO₂)(OH)₅]²⁻.", "B3LYP-D4": 2.318}]}]}